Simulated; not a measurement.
{"conductor": "Mo (bcc)", "boundary": "Σ35 (513)[11-2] symmetric tilt boundary", "disorientation_deg": 34.0, "series": ["The resistance of grain boundaries in Mo (bcc): symmetric tilt about [11-2]", "The resistance of the Σ35 (513)[11-2] symmetric tilt boundary in cubic conductors"], "method": "Landauer transmission at zero bias between two semi-infinite perfect crystals, from plane-wave PAW DFT in our DFT code, in r²SCAN, PBEsol and LAK (the meta-GGA of Lebeda, Aschebrock and Kümmel), all on one structure. The junction's potential comes from a slab of 181 atoms, with about 15 Å or more of each crystal, k-points that span 38 Å or more, a Gaussian smearing of 0.1 eV and no search for lower electronic states. The program then solved that slab again with Fermi–Dirac occupations at 300 K, on k-points that it chose for an error of 1% in the resistance (196 inequivalent ones in r²SCAN, where the table of runs counts the first run's). Each crystal's potential comes from a bulk run of its own. The plane waves fade out smoothly around 450 eV in r²SCAN, 300 eV in PBEsol and 570 eV in LAK. The conductance per area, G, is averaged over the electrons' energies at 300 K, with the atoms at rest, and is summed over 482 inequivalent k-points in r²SCAN, which the program refined. With G₁ and G₂ the perfect crystals' ballistic conductances, the specific resistance is 1/G − (1/G₁ + 1/G₂)/2, a formula that takes the arriving electrons' directions to be randomised. 1 fΩ m² is 10⁻¹⁵ Ω m².", "structure_found_by": "The clean boundary is flat, ordered and at 0 K. 1,065 trials on interatomic potentials, ranked by the learned potential PET-MAD, proposed its forms. r²SCAN relaxed the best in a periodic bicrystal, whose boundaries are about 13 Å apart, and this is the lowest that ended soundly, or the simplest that ties with it. It was then set between two perfect crystals at r²SCAN's lattice, which were held at the offset of that bicrystal's grains, and r²SCAN relaxed the 19 Å between them again, in a slab with about 7 Å or more of each.", "tests": "On 15 ordered grain boundaries in 11 conductors, 25 Å of each crystal in the slab changed the resistance by at most 0.5%. Relaxing a region about 10 Å thicker around each of those boundaries changed its resistance by at most 2%. As a second code, SIESTA with TBtrans repeated 200 of our smaller ordered boundaries in PBEsol, on the same structures and by the same formula. Of those, 95 had a guest, and 183 were drawn at random. It gave no result on 2 more. Our DFT code's whole resistance differed from SIESTA's by a median 1.3%, and by at most 20%.", "lab_check": "This method missed its lab check. As a share of what measured polycrystals show for each boundary crossed, which is itself uncertain by up to twofold, the median resistance of clean coincidence boundaries was about 90% in Al, 20% in Cu and 20% in Ni. Against less certain measurements it was about 50% in Au and 80% in Mo. Aluminium's coherent twin resisted 9 times as much as in its one measurement, in each of two programs. Earlier studies by this method missed too, as real boundaries in bulk metals resisted more than the calculated ones.", "doubts": ["Some of these results are doubtful; see the notes after them."], "results": {"r²SCAN": {"specific_resistance_fOhm_m2": 0.876, "conductance_per_fOhm_m2": 0.5844, "perfect_crystal's_ballistic_conductance_per_fOhm_m2": 1.2, "percent_of_channels_reflected": 51.2, "program's_estimate_of_the_k_sum's_error_in_the_conductance_percent": 0.7}, "PBEsol": {"specific_resistance_fOhm_m2": 0.841, "conductance_per_fOhm_m2": 0.6068, "perfect_crystal's_ballistic_conductance_per_fOhm_m2": 1.24, "percent_of_channels_reflected": 51.1, "program's_estimate_of_the_k_sum's_error_in_the_conductance_percent": 0.7}, "LAK": {"specific_resistance_fOhm_m2": 0.916, "conductance_per_fOhm_m2": 0.5609, "perfect_crystal's_ballistic_conductance_per_fOhm_m2": 1.15, "percent_of_channels_reflected": 51.4, "program's_estimate_of_the_k_sum's_error_in_the_conductance_percent": 0.7}}, "range_across_methods_as_percent_of_their_mean": 8.5, "resistivity_that_one_such_boundary_across_a_line_every_10_nm_would_add_uOhm_cm": {"r²SCAN": 8.76, "PBEsol": 8.41, "LAK": 9.16}, "copper_calculated_likewise": {"boundary": "Σ5 (210)[001] symmetric tilt boundary", "specific_resistance_fOhm_m2": {"r²SCAN": 0.142, "PBEsol": 0.14, "LAK": 0.146}, "this_boundary's_over_that": {"r²SCAN": 6.2, "PBEsol": 6.0, "LAK": 6.3}}, "the_boundary": {"about": "In r²SCAN, for the clean boundary in the periodic bicrystal. A bond joins atoms within 3.8 Å. An atom is disturbed if its neighbours lie, as a root mean square, over a tenth of the shortest bond from their places in either grain.", "lattice_constants_A": [3.151, 3.151, 3.151], "energy_J_m2": 2.251, "excess_volume_A3_per_A2": 0.29, "repeat's_area_A2": 58.7, "the_boundary's_plane_is": "no mirror or glide plane", "disturbed_atoms_per_nm2": 34.1, "net_bonds_missing_per_nm2": 6.8, "shortest_distances_A": {"bicrystal": {"Mo–Mo": 2.38}, "bulk": {"Mo–Mo": 2.73}}}, "its_electrons": {"method": "r²SCAN", "percent_reflected_at_0.15_eV_below_the_Fermi_level_at_it_and_0.15_eV_above": [50, 51, 52], "least_and_most_Bader_charge_e": {"between_the_crystals": {"Mo": [-0.18, 0.09]}, "in_the_lower_crystal": {"Mo": 0.01}}}, "structure": {"repeat_in_the_plane_A": [[7.7178, 0.0, 0.0], [-1.2863, 7.6098, 0.0]], "lower_crystal": {"fills_the_heights_below_A": 3.439, "vectors_A": [[-7.7178, 0.0, 0.0], [1.2863, -7.6098, 0.0], [1.2863, -2.3917, 0.2663]], "atoms_A": [["Mo", 5.126, 2.448, 6.502]]}, "atoms_between_A": [["Mo", 2.55, 5.93, 3.575], ["Mo", 3.836, 3.534, 3.832], ["Mo", 5.127, 1.136, 4.104], ["Mo", 5.129, 6.354, 4.374], ["Mo", 6.407, 3.963, 4.635], ["Mo", -0.024, 1.573, 4.897], ["Mo", -0.022, 6.789, 5.17], ["Mo", 1.266, 4.398, 5.436], ["Mo", 2.554, 2.003, 5.703], ["Mo", 2.552, 7.221, 5.964], ["Mo", 3.835, 4.836, 6.236], ["Mo", 5.12, 2.444, 6.5], ["Mo", 6.411, 0.043, 6.771], ["Mo", 6.414, 5.274, 7.036], ["Mo", -0.02, 2.886, 7.289], ["Mo", 1.269, 0.497, 7.565], ["Mo", 1.267, 5.719, 7.846], ["Mo", 2.548, 3.33, 8.096], ["Mo", 3.834, 0.928, 8.366], ["Mo", 3.835, 6.144, 8.64], ["Mo", 5.12, 3.768, 8.882], ["Mo", 6.416, 1.322, 9.136], ["Mo", 6.414, 6.585, 9.475], ["Mo", -0.002, 4.214, 9.68], ["Mo", 1.252, 1.824, 9.938], ["Mo", 1.272, 7.029, 10.224], ["Mo", 2.547, 4.67, 10.541], ["Mo", 3.817, 2.26, 10.731], ["Mo", 3.836, 7.39, 11.098], ["Mo", 5.128, 4.991, 11.234], ["Mo", 6.372, 2.524, 11.341], ["Mo", -0.007, 0.298, 11.938], ["Mo", 0.047, 5.68, 12.174], ["Mo", 1.272, 3.339, 12.355], ["Mo", 2.599, 0.872, 12.422], ["Mo", 6.48, 3.479, 13.516], ["Mo", 5.161, 5.97, 13.561], ["Mo", 5.187, 0.756, 13.626], ["Mo", 3.854, 3.023, 13.91], ["Mo", 2.57, 5.364, 14.017], ["Mo", 2.59, 0.057, 14.688], ["Mo", 1.318, 2.478, 14.818], ["Mo", 0.074, 4.956, 15.064], ["Mo", 6.436, 7.347, 15.301], ["Mo", 6.446, 2.103, 15.649], ["Mo", 5.112, 4.54, 15.874], ["Mo", 3.867, 6.902, 16.116], ["Mo", 3.892, 1.696, 16.382], ["Mo", 2.602, 4.07, 16.596], ["Mo", 1.323, 6.442, 16.916], ["Mo", 1.3, 1.253, 17.2], ["Mo", 0.015, 3.642, 17.456], ["Mo", 6.442, 6.038, 17.706], ["Mo", 6.449, 0.808, 17.989], ["Mo", 5.161, 3.214, 18.248], ["Mo", 3.875, 5.597, 18.516], ["Mo", 3.874, 0.375, 18.784], ["Mo", 2.589, 2.767, 19.04], ["Mo", 1.306, 5.149, 19.305], ["Mo", 0.022, 7.544, 19.579], ["Mo", 0.018, 2.327, 19.855], ["Mo", 6.45, 4.717, 20.115], ["Mo", 5.161, 7.11, 20.372], ["Mo", 5.16, 1.893, 20.648], ["Mo", 3.875, 4.286, 20.913], ["Mo", 2.592, 6.676, 21.177], ["Mo", 2.593, 1.459, 21.441], ["Mo", 1.304, 3.857, 21.712], ["Mo", 0.016, 6.251, 21.973]], "upper_crystal": {"fills_the_heights_above_A": 22.108, "vectors_A": [[7.7178, 0.0, 0.0], [-1.2863, 7.6098, 0.0], [-1.2863, 2.3917, 0.2663]], "atoms_A": [["Mo", 1.306, 5.162, 19.312]]}}, "notes_on_the_results": {"doubts": ["In the transmission's longer slab r²SCAN leaves a force of 0.10 eV/Å on a relaxed atom."]}, "run_times": ["r²SCAN relaxation between two leads, in our DFT code (121 atoms): 21 s on one H200.", "r²SCAN transmission in our DFT code (181 atoms): 2,115 s on one H200.", "PBEsol transmission in our DFT code (181 atoms): 572 s on one H200.", "LAK transmission in our DFT code (181 atoms): 3,042 s on one H200."]}